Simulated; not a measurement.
{"formula": "Y6Pd5Au", "space_group": "Immm", "property": "Mössbauer parameters", "of": {"nucleus": "197Au"}, "method": {"name": "r²SCAN", "program": "dft", "known_error": "Those of linear gold(I) were 11 to 38% too small, and those of square-planar gold(III) up to 1.9 mm/s off, most of all where the measured one is near zero."}, "notes": ["Spin–orbit coupling is left out, which can move the gradients at and beside Au. In our tests it moved some heavy elements' by next to nothing, and Bi's in Bi₂Se₃ by over half.", "The line was fitted to shifts from −1.47 to +2.45 mm/s, so one outside that range may be further off."], "caution": "Some of these results are doubtful; see the notes after them.", "structure": {"cell": {"a": 4.971, "b": 7.021, "c": 14.906}, "sites": [["Y", "4g", 0, 0.2468, 0], ["Y", "8l", 0, 0.2515, 0.3319], ["Pd", "2b", 0, 0.5, 0.5], ["Pd", "4i", 0, 0, 0.1663], ["Pd", "4j", 0.5, 0, 0.3333], ["Au", "2c", 0.5, 0.5, 0]], "relaxed_in": "r²SCAN", "starting_structure": "a calculated one from the Alexandria database"}, "values": {"sites": {"Au": {"isomer_shift_mm_per_s": null, "quadrupole_splitting_mm_per_s": -0.07}}}, "ground_state": {"method": "r²SCAN", "program": "dft", "energy_above_hull_meV_per_atom": 40, "magnetic_order": "none"}, "notes_on_the_results": {"notes": ["The parameters are for atoms at rest. Velocities are for the γ ray of 77.3 keV. The splitting has the sign of eQVzz, for the ground level's tabulated quadrupole moment Q of +547 mb (Stone, IAEA, INDC(NDS)-0833, 2021).", "At Au the isomer shift comes out as +6.55 mm/s.", "At Au, a coarser mesh of k-points changes the quadrupole splitting by 0.03 mm/s.", "So its gradient, in 10²¹ V/m², isn't given as a value: Vzz = −0.65 along a and η = 0.42.", "By Löwdin's projections in the DFT code, Au's d orbitals hold 9.58 electrons, and dxy + dx²−y² − (dxz + dyz)/2 − dz² is 0.00, with z along the axis of Vzz. These counts move charge from anions to cations, so they compare only between sites with like neighbours, and to about 0.03 electron. A positive imbalance makes Vzz more positive, but uneven p orbitals, which aren't counted, often outweigh it.", "The isomer shift is against a source in Pt, from the density at the nucleus by a straight line that is fitted to the measured shifts of 12 sites. It misses those by nearly a fifth of their range, so the shift isn't given as a value."]}, "run_times": {"this_property": ["r²SCAN single point with electric field gradients (12 atoms, 960 k-points): 2.0 min on 4 vCPUs (Intel Xeon).", "r²SCAN single point with electric field gradients on a coarser k-mesh as a check (12 atoms, 360 k-points): 86 s on 4 vCPUs (Intel Xeon).", "r²SCAN single point (12 atoms, 360 k-points): 17 s on 16 vCPUs (AMD EPYC).", "Together these used 18 vCPU-minutes."]}}